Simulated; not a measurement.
{"formula": "CaB12H12", "space_group": "C2/c", "property": "electronic permittivity and Born charges", "method": {"name": "HSE06 perturbation theory, with the ions held, on the structure from r²SCAN", "program": "dft", "known_error": "In our tests of HSE06 on 19 crystals without moments, the electronic permittivity was typically 2% from the measured one, and at worst 35% too low."}, "notes": ["The indices and the reflectance, at normal incidence, hold well below the gap and above the vibrations, and the polarisability is by Clausius and Mossotti's relation. A single permittivity is a mean over directions, and the single index and the reflectance follow from the mean electronic permittivity. The principal indices are listed lowest first, and the birefringence is their spread.", "Tensors have x along a and y in the plane of a and b, and a Born tensor is that of the atom at its site's listed position, with a row for each direction of the field. An element's sites are numbered in the structure's order.", "The structure's stability wasn't tested in HSE06.", "The remaining notes are on the crystal's structure and ground state.", "The gap in r²SCAN is typically 20 to 30% too narrow, by our tests."], "values": {"electronic_permittivity": 3.02, "refractive_index": 1.74, "principal_refractive_indices": [1.723, 1.742, 1.749], "birefringence": 0.026, "reflectance_below_the_gap": 0.073, "electronic_polarisability_Å3_per_formula_unit": 22.2, "electronic_permittivity_tensor": [[3.06, 0, 0], [0, 3.03, 0], [0, 0, 2.97]], "born_charges_e": [{"site": "Ca", "mean": 2.59, "tensor": [[2.84, 0, 0.02], [0, 2.82, 0], [-0.09, 0, 2.12]]}, {"site": "B1", "mean": 0.2, "tensor": [[-0.06, -0.01, 0.05], [-0.01, -0.05, 0.02], [0.18, -0.01, 0.71]]}, {"site": "B2", "mean": 0.04, "tensor": [[-0.05, -0.06, 0.02], [-0.21, 0.22, -0.28], [0.04, -0.13, -0.06]]}, {"site": "B3", "mean": -0.01, "tensor": [[-0.1, 0.18, 0.13], [0.04, 0.11, 0.12], [0.05, 0.11, -0.04]]}, {"site": "B4", "mean": 0.02, "tensor": [[0.08, 0.14, -0.28], [0.1, 0.03, -0.17], [-0.15, -0.12, -0.04]]}, {"site": "B5", "mean": 0.02, "tensor": [[0.04, -0.08, -0.1], [-0.12, -0.01, 0.11], [-0.12, 0.11, 0.03]]}, {"site": "B6", "mean": 0.01, "tensor": [[0.26, -0.07, 0.21], [0.09, -0.15, 0.07], [0.09, 0.01, -0.08]]}, {"site": "H1", "mean": -0.39, "tensor": [[-0.11, 0.01, -0.03], [0.01, -0.1, -0.02], [-0.03, 0, -0.96]]}, {"site": "H2", "mean": -0.25, "tensor": [[-0.51, -0.11, -0.12], [-0.17, -0.15, -0.02], [-0.09, 0, -0.11]]}, {"site": "H3", "mean": -0.21, "tensor": [[-0.23, -0.19, -0.06], [-0.11, -0.28, -0.09], [-0.04, -0.1, -0.12]]}, {"site": "H4", "mean": -0.27, "tensor": [[-0.12, -0.04, -0.03], [-0.11, -0.6, -0.13], [-0.04, -0.08, -0.11]]}, {"site": "H5", "mean": -0.18, "tensor": [[-0.2, 0.09, 0.1], [0.12, -0.17, -0.1], [0.1, -0.07, -0.17]]}, {"site": "H6", "mean": -0.26, "tensor": [[-0.42, -0.23, 0.1], [-0.2, -0.25, 0.08], [0.05, 0.06, -0.11]]}]}, "structure": {"cell": {"a": 6.923, "b": 12.484, "c": 10.692, "beta": 90.61}, "sites": [["Ca", "4e", 0, 0.1703, 0.25], ["B", "8f", 0.0371, 0.163, 0.9066], ["B", "8f", 0.083, 0.0486, 0.8133], ["B", "8f", 0.0837, 0.2783, 0.8137], ["B", "8f", 0.1558, 0.2337, 0.6639], ["B", "8f", 0.1586, 0.0917, 0.6622], ["B", "8f", 0.2306, 0.163, 0.7995], ["H", "8f", 0.0679, 0.1628, 0.0167], ["H", "8f", 0.1055, 0.3378, 0.1625], ["H", "8f", 0.1448, 0.3599, 0.8573], ["H", "8f", 0.1481, 0.0309, 0.3612], ["H", "8f", 0.2297, 0.4575, 0.3987], ["H", "8f", 0.2347, 0.2155, 0.3988]], "relaxed_in": "r²SCAN", "starting_structure": "a calculated one from the Materials Project"}, "ground_state": {"method": "r²SCAN", "program": "dft", "energy_above_hull_meV_per_atom": 0, "magnetic_order": "none"}, "run_times": {"this_property": ["HSE06 single point (50 atoms, 12 k-points): 11 s on 16 vCPUs (AMD EPYC).", "HSE06 DFPT permittivity and Born charges with their ground state (50 atoms, 12 k-points, further k-points of its own for the field's response): 68 s on 32 vCPUs (AMD EPYC).", "Together these used 39 vCPU-minutes."]}}